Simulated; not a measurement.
{"layers_of": "I", "formula": "I", "series": "Only the coverage changes.", "face": "NiSi₂(111)", "about": "Part of a network of reactions for the thermal atomic layer deposition of NiSi2 on itself. The slab was cut from the crystal at rev-vdW-DF2's lattice (a = 5.437 Å), and is 10.9 Å thick, with its lowest 50% of atoms held and Si outermost. In rev-vdW-DF2 it had the lowest surface energy of 18 endings of 9 low-index faces that aren't polar, each in its smallest cell, at chemical potentials midway between those of the film's equilibria with its two neighbouring solids. In rev-vdW-DF2's tests of this slab with Cl, CO and an adatom, a finer k-mesh than the energies' moved an energy of adsorption by up to 0.02 eV (2.5%), a wider cell (where the site was the same) by 0.009 eV (1.1%), and more held layers by 0.01 eV (1.2%), where the percentages are of those energies' mean size.", "method": "Plane-wave PAW DFT in our DFT code. rev-vdW-DF2 made the structures and vibrations, from starts that learned potentials proposed, and r²SCAN+rVV10, optB88-vdW and RPBE are single points on those structures. optB88-vdW is close kin to rev-vdW-DF2, so their agreement shows little. RPBE has no dispersion, so it binds large fragments too weakly, to the slab and to each other. A star marks what is adsorbed. Energies are electronic, with no zero-point energy unless they say so. PET-MAD ran with D3 dispersion. The slab is Ni36Si72, with its lowest 54 atoms held, in a cell of 1.15 nm² by 27.5 Å, with a dipole correction. Its k-mesh is 2×2 shifted for structures and 3×3 shifted for energies, which are extrapolated from a Gaussian smearing of 0.2 eV. Each energy had a search for lower electronic states. rev-vdW-DF2's also tested for a magnet, and the other methods have spin only where it found one. Each layer is the lowest that was found with every copy whole and touching the slab, and with no atom of the slab over about 1.8 Å from its site. It has to repeat with the cell, so an order that doesn't fit is missed. Copies may not come within bonding distance, of about 1.25 single bonds, except by metal, Si or B atoms, or as bare P. Nothing here tests a layer against breaking up, or against a compound of the film.", "known_errors": ["Against 9 binding energies of H, O and small molecules on Ru, Rh and Ir, derived from measurements, the mean absolute error was 0.33 eV (29% of the mean size) in rev-vdW-DF2, 0.49 (43%) in r²SCAN+rVV10, 0.33 (29%) in optB88-vdW and 0.29 (25%) in RPBE. In rev-vdW-DF2, all of them were too strong. RPBE's error is mostly that of NH₃ and two alkanes, which it binds too weakly or not at all. In rev-vdW-DF2, 7 differences between them of over 0.2 eV (0.61 on average) were 25% off, and 100% had the right sign. So rev-vdW-DF2 missed our pass mark (0.2 eV and 25%, with differences under 50% off and 85% right in sign). Trends between faces are barely tested. No measured case had a halogen, a precursor or a large ligand, or was on Mo or a compound.", "Against the 7 densest layers seen in vacuum on Ru and Rh, the mean absolute error was 0.10 of a layer (17% of the mean size) in rev-vdW-DF2, 0.14 (23%) in r²SCAN+rVV10, 0.10 (17%) in optB88-vdW and 0.08 (14%) in RPBE. Ours end where one more molecule binds by under 30 kT, partly at assumed temperatures, and Cl's and Br's were 56% and 31% too dense in rev-vdW-DF2, though slow sticking may limit the measured ones. Against 2 measured falls of binding with coverage on Ru, the mean absolute error was 0.18 eV (41% of the mean size) in rev-vdW-DF2, 0.15 (34%) in r²SCAN+rVV10, 0.18 (40%) in optB88-vdW and 0.07 (16%) in RPBE. So rev-vdW-DF2 met our pass mark (20% in the layers, and 0.2 eV and 50% in the falls). No measured case was of a large ligand, or on Mo or a compound.", "For 42 random fragments and faces, a search twice as long from another seed differed by 0.010 eV a copy on average over 216 counts (4% of their mean change with coverage), and 0.24 at worst, where no atom of the slab had moved by over 0.8 Å. Where one had, it was 0.037 eV a copy on average over 69 counts (11% of their mean change with coverage), and 0.23 at worst.", "In 54 random cases with no spin in the narrower cells, VASP's r²SCAN+rVV10 gave the changes in a copy's mean energy with coverage within 0.011 eV of this program's on average (2.4% of their mean size), and 0.05 eV at worst."], "search": "At each count the learned potential PET-MAD began 64 to 80 relaxations, of ordered and random arrangements and of changes to the lowest. Another learned potential also ranked the lowest, with short anneals. DFT relaxed up to 4 of each count, and a lower one may exist.", "reaction": "½ I2(g) → I*", "how_to_read": "A further copy's energy is the mean for those added since the row before. Structures have z from the clean slab's highest atom. Only the last listed copy vibrates, with everything else still, and it needn't be a typical one.", "clean_face_in_rev-vdW-DF2": {"sides_Å": [[11.53, 0.0], [-5.77, 9.99]], "repeats_of_its_smallest_cell": 9, "work_function_eV": 4.74, "highest_atoms_Å": "Si 0.06 2.19 -1.44; Si -1.87 5.52 -1.44; Si -3.79 8.85 -1.44; Si 3.90 2.19 -1.44; Si 1.98 5.52 -1.44; Si 0.06 8.85 -1.44; Si 7.75 2.19 -1.44; Si 5.82 5.52 -1.44; Si 3.90 8.85 -1.44; Ni 1.98 1.08 -0.72; Ni 0.06 4.41 -0.73; Ni -1.87 7.74 -0.72; Ni 5.82 1.08 -0.72; Ni 3.90 4.41 -0.72; Ni 1.98 7.74 -0.72; Ni 9.67 1.08 -0.72; Ni 7.75 4.41 -0.72; Ni 5.82 7.74 -0.72; Si 5.82 9.96 0.00; Si 9.67 3.30 0.00; Si 7.75 6.63 0.00; Si -1.87 9.96 0.00; Si 1.98 3.30 0.00; Si 0.06 6.63 0.00; Si 1.98 9.96 0.00; Si 5.82 3.30 0.00; Si 3.90 6.63 0.00"}, "layers": [{"copies": 1, "per_nm²": 0.9, "each_further_copy_eV": {"rev-vdW-DF2": -1.4, "r²SCAN+rVV10": -1.54, "optB88-vdW": -1.43, "RPBE": -1.07, "range": "0.47 eV, 35% of their mean size (0.14 eV without RPBE)", "signs": "agree"}, "in_rev-vdW-DF2": {"copies_by_their_bonds": {"I to 1 Si": 1}, "bonds_to_the_slab_Å": {"I–Si": "2.51"}, "mean_bader_charge_e": -0.43, "work_function_eV": 4.91, "largest_move_of_a_slab_atom_Å": 0.03, "the_last_copy's_wavenumbers_cm-1": "28 29 130", "structure_Å": "I 1.96 3.31 2.54"}}, {"copies": 2, "per_nm²": 1.7, "each_further_copy_eV": {"rev-vdW-DF2": -1.41, "r²SCAN+rVV10": -1.56, "optB88-vdW": -1.46, "RPBE": -1.09, "range": "0.47 eV, 34% of their mean size (0.15 eV without RPBE)", "signs": "agree"}, "mean_of_all_copies_eV": {"rev-vdW-DF2": -1.41, "r²SCAN+rVV10": -1.55, "optB88-vdW": -1.45, "RPBE": -1.08}, "in_rev-vdW-DF2": {"copies_by_their_bonds": {"I to 1 Si": 2}, "bonds_to_the_slab_Å": {"I–Si": "2.50"}, "to_the_nearest_other_copy_Å": "6.66", "mean_bader_charge_e": -0.43, "work_function_eV": 5.06, "largest_move_of_a_slab_atom_Å": 0.05, "the_last_copy's_wavenumbers_cm-1": "28 28 131", "structure_Å": "I 1.96 3.31 2.55; I 7.73 -0.02 2.56"}}, {"copies": 3, "per_nm²": 2.6, "each_further_copy_eV": {"rev-vdW-DF2": -1.36, "r²SCAN+rVV10": -1.47, "optB88-vdW": -1.42, "RPBE": -1.03, "range": "0.44 eV, 33% of their mean size (0.11 eV without RPBE)", "signs": "agree"}, "mean_of_all_copies_eV": {"rev-vdW-DF2": -1.39, "r²SCAN+rVV10": -1.52, "optB88-vdW": -1.44, "RPBE": -1.06}, "in_rev-vdW-DF2": {"copies_by_their_bonds": {"I to 1 Si": 3}, "bonds_to_the_slab_Å": {"I–Si": "2.50"}, "to_the_nearest_other_copy_Å": "6.66", "mean_bader_charge_e": -0.42, "work_function_eV": 5.2, "largest_move_of_a_slab_atom_Å": 0.07, "the_last_copy's_wavenumbers_cm-1": "28 28 131", "structure_Å": "I 1.97 3.30 2.57; I 7.73 -0.02 2.57; I -3.80 6.63 2.57"}}, {"copies": 4, "per_nm²": 3.5, "each_further_copy_eV": {"rev-vdW-DF2": -1.15, "r²SCAN+rVV10": -1.29, "optB88-vdW": -1.19, "RPBE": -0.6, "range": "0.69 eV, 65% of their mean size (0.14 eV without RPBE)", "signs": "agree"}, "mean_of_all_copies_eV": {"rev-vdW-DF2": -1.33, "r²SCAN+rVV10": -1.46, "optB88-vdW": -1.38, "RPBE": -0.95}, "in_rev-vdW-DF2": {"copies_by_their_bonds": {"I to 1 Si": 4}, "bonds_to_the_slab_Å": {"I–Si": "2.50"}, "to_the_nearest_other_copy_Å": "4.27 to 4.30", "mean_bader_charge_e": -0.41, "work_function_eV": 5.17, "largest_move_of_a_slab_atom_Å": 0.09, "the_last_copy's_wavenumbers_cm-1": "37 39 131", "structure_Å": "I 1.97 9.63 2.55; I -3.81 7.00 2.57; I 5.53 3.30 2.56; I -1.61 3.30 2.57"}}, {"copies": 5, "per_nm²": 4.3, "each_further_copy_eV": {"rev-vdW-DF2": -1.1, "r²SCAN+rVV10": -1.18, "optB88-vdW": -1.15, "RPBE": -0.63, "range": "0.55 eV, 54% of their mean size (0.08 eV without RPBE)", "signs": "agree"}, "mean_of_all_copies_eV": {"rev-vdW-DF2": -1.28, "r²SCAN+rVV10": -1.41, "optB88-vdW": -1.33, "RPBE": -0.89}, "in_rev-vdW-DF2": {"copies_by_their_bonds": {"I to 1 Si": 5}, "bonds_to_the_slab_Å": {"I–Si": "2.48 to 2.51"}, "to_the_nearest_other_copy_Å": "4.14", "mean_bader_charge_e": -0.4, "work_function_eV": 5.23, "largest_move_of_a_slab_atom_Å": 0.12, "the_last_copy's_wavenumbers_cm-1": "36 42 128", "structure_Å": "I 1.97 3.31 2.55; I 4.43 6.64 2.54; I -2.14 9.50 2.55; I 7.73 -0.03 2.61; I 9.39 3.76 2.55"}}, {"copies": 6, "per_nm²": 5.2, "each_further_copy_eV": {"rev-vdW-DF2": -0.98, "r²SCAN+rVV10": -1.14, "optB88-vdW": -1.02, "RPBE": -0.31, "range": "0.83 eV, 96% of their mean size (0.16 eV without RPBE)", "signs": "agree"}, "mean_of_all_copies_eV": {"rev-vdW-DF2": -1.23, "r²SCAN+rVV10": -1.36, "optB88-vdW": -1.28, "RPBE": -0.79}, "in_rev-vdW-DF2": {"copies_by_their_bonds": {"I to 1 Si": 6}, "bonds_to_the_slab_Å": {"I–Si": "2.49"}, "to_the_nearest_other_copy_Å": "3.84", "mean_bader_charge_e": -0.39, "work_function_eV": 5.11, "largest_move_of_a_slab_atom_Å": 0.11, "the_last_copy's_wavenumbers_cm-1": "34 66 129", "structure_Å": "I -1.63 3.16 2.54; I 3.70 0.08 2.58; I 0.29 6.49 2.54; I 7.98 -0.17 2.54; I 7.55 6.74 2.58; I 5.62 3.41 2.58"}}, {"copies": 7, "per_nm²": 6.1, "each_further_copy_eV": {"rev-vdW-DF2": -0.9, "r²SCAN+rVV10": -0.97, "optB88-vdW": -0.93, "RPBE": -0.21, "range": "0.76 eV, 101% of their mean size (0.07 eV without RPBE)", "signs": "agree"}, "mean_of_all_copies_eV": {"rev-vdW-DF2": -1.19, "r²SCAN+rVV10": -1.31, "optB88-vdW": -1.23, "RPBE": -0.71}, "in_rev-vdW-DF2": {"copies_by_their_bonds": {"I to 1 Si": 7}, "bonds_to_the_slab_Å": {"I–Si": "2.47 to 2.51"}, "to_the_nearest_other_copy_Å": "3.86 to 3.91", "mean_bader_charge_e": -0.38, "work_function_eV": 5.1, "largest_move_of_a_slab_atom_Å": 0.12, "the_last_copy's_wavenumbers_cm-1": "37 58 125", "structure_Å": "I -1.37 3.18 2.51; I 3.67 0.09 2.59; I 0.60 6.55 2.52; I 7.53 0.30 2.53; I 8.03 6.45 2.57; I 5.53 9.42 2.53; I 5.28 3.70 2.52"}}, {"copies": 8, "per_nm²": 6.9, "each_further_copy_eV": {"rev-vdW-DF2": -0.85, "r²SCAN+rVV10": -1.05, "optB88-vdW": -0.86, "RPBE": -0.15, "range": "0.90 eV, 124% of their mean size (0.20 eV without RPBE)", "signs": "agree"}, "mean_of_all_copies_eV": {"rev-vdW-DF2": -1.14, "r²SCAN+rVV10": -1.27, "optB88-vdW": -1.18, "RPBE": -0.64}, "in_rev-vdW-DF2": {"copies_by_their_bonds": {"I to 1 Si": 8}, "bonds_to_the_slab_Å": {"I–Si": "2.47 to 2.48"}, "to_the_nearest_other_copy_Å": "3.76 to 3.88", "mean_bader_charge_e": -0.39, "work_function_eV": 4.98, "largest_move_of_a_slab_atom_Å": 0.09, "the_last_copy's_wavenumbers_cm-1": "70 70 129", "structure_Å": "I 3.85 6.69 2.56; I -3.80 6.63 2.55; I 3.96 -0.02 2.56; I 5.85 3.24 2.56; I 0.08 6.69 2.56; I 9.63 3.24 2.56; I -0.02 -0.02 2.56; I 1.97 3.30 2.56"}}, {"copies": 9, "per_nm²": 7.8, "each_further_copy_eV": {"rev-vdW-DF2": -0.93, "r²SCAN+rVV10": -1.08, "optB88-vdW": -0.95, "RPBE": -0.18, "range": "0.90 eV, 115% of their mean size (0.15 eV without RPBE)", "signs": "agree"}, "mean_of_all_copies_eV": {"rev-vdW-DF2": -1.12, "r²SCAN+rVV10": -1.25, "optB88-vdW": -1.16, "RPBE": -0.59}, "in_rev-vdW-DF2": {"copies_by_their_bonds": {"I to 1 Si": 9}, "bonds_to_the_slab_Å": {"I–Si": "2.47"}, "to_the_nearest_other_copy_Å": "3.84", "mean_bader_charge_e": -0.38, "work_function_eV": 4.91, "largest_move_of_a_slab_atom_Å": 0.09, "the_last_copy's_wavenumbers_cm-1": "72 72 128", "structure_Å": "I 3.88 -0.02 2.56; I -1.88 3.31 2.56; I 7.73 -0.02 2.56; I 0.04 6.64 2.56; I 0.04 -0.02 2.56; I 1.96 3.31 2.56; I 7.73 6.63 2.56; I 3.89 6.64 2.56; I 5.81 3.31 2.56"}}], "denser_layers": "With 10 copies PET-MAD's relaxations left no such layer: two copies came within bonding distance (32 starts). DFT didn't try that count. So the last row is where the search ended, and a real layer may saturate before or after it.", "whether_the_methods_agree_on_further_copies": {"margin_eV": 0.05, "on_each_member's_sign": {"agree": 9, "disagree": 0}, "on_each_pair's_order": {"agree": 28, "disagree": 1, "too_close_to_tell": 7}}, "at_equilibrium": {"about": "Which of these counts, or none, has the lowest free energy under 10 Pa of I2 as an ideal gas. Every copy is given the last one's harmonic vibrations, or the nearest row's where that copy isn't bound as most are, with modes under 50 cm⁻¹ raised to that. The entropy of their arrangement is left out, so it's rough, and it says nothing of how fast the layer forms, or of whether it reacts instead.", "°C": [200, 300, 400], "copies": {"rev-vdW-DF2": ["9 or more", "9 or more", 7], "r²SCAN+rVV10": ["9 or more", "9 or more", "9 or more"], "optB88-vdW": ["9 or more", "9 or more", 7], "RPBE": [5, 3, 3]}, "the_next_lowest_in_rev-vdW-DF2": ["8, at +0.30 eV a cell", "7, at +0.09 eV a cell", "6, at +0.13 eV a cell"]}, "run_times": ["a search for a fragment's layers with the learned potential PET-MAD (119 atoms): 1,634 s on 16 vCPUs (AMD EPYC).", "anneals by molecular dynamics, and relaxations with a learned potential, and not DFT, 9 runs (109 to 117 atoms): 92 to 136 s each on one shared H100.", "relaxations with a learned potential, and not DFT, 9 runs (109 to 117 atoms): 1 to 2 s each on one shared H100.", "rev-vdW-DF2 relaxation of a slab in our DFT code, 27 runs (108 to 117 atoms): 33 to 306 s each on 16 vCPUs (AMD EPYC, Intel Xeon).", "rev-vdW-DF2 single point on a slab in our DFT code, with a search for lower electronic states, 11 runs (108 to 117 atoms): 26 to 636 s each on 16 vCPUs (AMD EPYC, Intel Xeon).", "r²SCAN+rVV10 single point on a slab in our DFT code, with a search for lower electronic states, 10 runs (108 to 117 atoms): 128 to 297 s each on 16 vCPUs (AMD EPYC).", "optB88-vdW single point on a slab in our DFT code, with a search for lower electronic states, 10 runs (108 to 117 atoms): 47 to 97 s each on 16 vCPUs (AMD EPYC).", "RPBE single point on a slab in our DFT code, with a search for lower electronic states, 10 runs (108 to 117 atoms): 45 to 93 s each on 16 vCPUs (AMD EPYC).", "rev-vdW-DF2 force constants of an adsorbate by finite differences in our DFT code, 9 runs (109 to 117 atoms): 124 to 179 s each on 16 vCPUs (AMD EPYC)."]}